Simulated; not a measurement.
{"formula": "Bi2O3", "space_group": "Pccn", "property": "point defect", "of": {"defect": "Fe on Bi's site"}, "method": {"name": "HSE06 supercell at one k-point, with the atoms held where r²SCAN left them after a search in PBEsol, and corrected for its size", "program": "VASP 6.6.1, with our DFT code for the band gap and the permittivities, and pydefect 0.10.1 for the correction", "known_error": "Twelve levels of V to Ni in five semiconductors, none an oxide or halide, lay 0.2 eV too near the valence band on average and up to 0.75."}, "notes": ["Charges from +3 to −3 were calculated, in a supercell of 80 atoms whose images lie 11.2 Å apart. There, at one mean-value k-point, away from Γ, VASP relaxed 35 defect structures with PBEsol, and then, with r²SCAN, the best at each charge that the defect held. A relaxation stops, often at its first step in the second functional, once it is predicted to gain under 4 meV more in the first or 8 meV in the second, and that gain is counted. One that runs out of steps may have up to 50 meV left. The size correction (after Kumagai and Oba) uses a static permittivity of 15 to 63 by axis.", "Where Fe has a partly filled d or f shell, its levels are less sure, since its structures and spins are r²SCAN's, and a hybrid too can misplace such a shell.", "In such a compound of Bi, HSE06's gap may be too wide as well as too narrow, and the levels' depths err with it."], "caution": "Some of these results are doubtful; see the notes after them.", "structure": {"cell": {"a": 5.118, "b": 12.689, "c": 5.602}, "sites": [["Bi", "8e", 0.0418, 0.1261, 0.1823], ["O", "4c", 0.25, 0.25, 0.4902], ["O", "8e", 0.1256, 0.0575, 0.8343]], "relaxed_in": "r²SCAN", "starting_structure": "a measured one from the Crystallography Open Database"}, "values": {"host_band_gap_eV": 3.27, "stable_charges": [2, 1, 0, -1], "transition_levels": [{"charges": "+2/+1", "above_valence_band_eV": 0.32, "below_conduction_band_eV": 2.95}, {"charges": "+1/0", "above_valence_band_eV": 0.63, "below_conduction_band_eV": 2.64}, {"charges": "0/-1", "above_valence_band_eV": 2.08, "below_conduction_band_eV": 1.19}]}, "ground_state": {"method": "r²SCAN", "program": "our DFT code", "energy_above_hull_meV_per_atom": 0, "magnetic_order": "none"}, "notes_on_the_results": {"notes": ["VASP then ran HSE06 on four of the defect's structures and on the perfect cell, with the atoms held. Those are the states that were stable in r²SCAN or might become so, and the hybrid hasn't tested any other charge. The valence-band top is the perfect cell's highest level, moved by r²SCAN's step from its k-point to the true top, and the gap of 3.3 eV is HSE06's by our DFT code. These values leave out spin–orbit coupling, which narrows the ground state's gap by 0.09 eV.", "As the Fermi level rises through the gap, the defect's charge goes from +2 to +1, then 0, then −1. (+2/+1) lies 0.32 eV above the valence-band top and 2.95 eV below the conduction-band bottom. (+1/0) lies 0.63 eV above the valence-band top and 2.64 eV below the conduction-band bottom. (0/−1) lies 2.08 eV above the valence-band top and 1.19 eV below the conduction-band bottom.", "Counting from the valence-band top, the study from r²SCAN's energies, in the same gap, has (+2/+1) at 0.85 eV; (+1/0) at 1.26 eV; (0/−1) at 2.26 eV.", "At a charge of −1, with four unpaired electrons and 94% of the atoms' spin on one Fe, it has 4 O at 1.93 to 2.15 Å, where Bi had 4 O at 2.09 to 2.48 Å, and lies 0.6 Å off the site. At a charge of 0, with five unpaired electrons and 86% of the atoms' spin on one Fe, it has 4 O at 1.85 to 2.03 Å, where Bi had 4 O at 2.09 to 2.48 Å, and lies 0.6 Å off the site. At a charge of +1, with four unpaired electrons and 90% of the atoms' spin on one Fe, it has 5 O at 1.78 to 2.17 Å, where Bi had 4 O at 2.09 to 2.48 Å, and lies 0.5 Å off the site, and one O atom has moved 1.5 Å towards the defect's site. At a charge of +2, with three unpaired electrons and 90% of the atoms' spin on one Fe, it has 5 O at 1.71 to 2.03 Å, where Bi had 4 O at 2.09 to 2.48 Å, and lies 0.6 Å off the site, and one O atom has moved 1.7 Å towards the defect's site.", "Places off the site weren't searched at a charge of −1, and so small an ion may lie lower at one. Only the nearest neighbours are listed, so longer bonds may be left out.", "Another form of this crystal is 3 meV per atom lower, so this one may be unstable to a distortion that this supercell can't hold.", "The remaining notes are on the crystal's structure and ground state.", "Without spin–orbit coupling, a wide gap in r²SCAN of an oxide of Bi is typically within about 10% of the measured edge of absorption."]}, "run_times": {"this_property": ["Our DFT code, r²SCAN single point (20 atoms, 24 k-points): 14 s on 4 vCPUs (AMD EPYC).", "Our DFT code, HSE06 single point (20 atoms, 24 k-points): 51 s on 16 vCPUs (AMD EPYC).", "Our DFT code, r²SCAN single point with band energies (20 atoms, 64 k-points, bands at 4 k-points): 18 s on 4 vCPUs (AMD EPYC).", "Our DFT code, r²SCAN DFPT Γ-point phonons, permittivity and Born charges with their ground state (20 atoms, 48 k-points, further k-points of its own for the field's response): 1.7 min on 16 vCPUs (AMD EPYC).", "Our DFT code, r²SCAN DFPT Γ-point phonons with their ground state (20 atoms, 168 k-points): 2.4 min on 16 vCPUs (AMD EPYC).", "pydefect, finite-size charge corrections, 39 runs: 2 to 4 s each on 4 vCPUs, summing to 97 s.", "Its runs, timed or not, include those on the perfect crystal, and the semilocal search for the defect's structures."]}}